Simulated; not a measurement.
{"formula": "Y2Pd2Sn", "space_group": "Cmmm", "property": "electric field gradients and quadrupole couplings", "method": {"name": "r²SCAN", "program": "our DFT code", "known_error": "In our tests on 74 crystals, 83 quadrupole couplings of various elements lay typically 10% from the measured ones, and within 25% four times in five, though small ones can be far off."}, "notes": ["The gradients are for atoms at rest. Vzz is the tensor's principal value of largest size. A coupling is the size of eQVzz/h, for the isotope's tabulated quadrupole moment Q (Stone, IAEA, INDC(NDS)-0833, 2021).", "Spin–orbit coupling is left out, which can move the gradients at and beside Sn. In our tests it moved some heavy elements' by next to nothing, and Bi's in Bi₂Se₃ by over half.", "The gradient at Pd is what is left of large parts that cancel. In our repeats of gradients over 0.3 × 10²¹ V/m² that passed our other checks, our DFT code's and VASP's sizes differed by over a quarter at 3 of 36 sites of Pd and 12 of 55 of Pt."], "caution": "Some of these results are doubtful; see the notes after them.", "structure": {"cell": {"a": 4.269, "b": 14.526, "c": 3.592}, "sites": [["Y", "4i", 0, 0.1314, 0], ["Pd", "4j", 0, 0.3093, 0.5], ["Sn", "2c", 0.5, 0, 0.5]], "relaxed_in": "r²SCAN", "starting_structure": "a calculated one from the Alexandria database"}, "values": {"sites": {"Y": {"Vzz_1e21_V_per_m2": 1.36, "asymmetry": 0.94}, "Pd": {"Vzz_1e21_V_per_m2": 13.7, "asymmetry": 0.77, "Vzz_axis": "along c", "isotope": "105Pd", "quadrupole_coupling_size_MHz": 218, "highest_NQR_line_MHz": 59.9}, "Sn": {"Vzz_1e21_V_per_m2": 16.9, "asymmetry": 0.25}}}, "ground_state": {"method": "r²SCAN", "program": "our DFT code", "energy_above_hull_meV_per_atom": 17, "magnetic_order": "none"}, "notes_on_the_results": {"notes": ["By Löwdin's projections, Pd's d orbitals hold 9.35 electrons, and dxy + dx²−y² − (dxz + dyz)/2 − dz² is −0.01, with z along the axis of Vzz. These counts move charge from anions to cations, so they compare only between sites with like neighbours, and to about 0.03 electron. A positive imbalance makes Vzz more positive, but uneven p orbitals, which aren't counted, often outweigh it.", "At Y and Sn, a coarser mesh of k-points may change the gradient by up to a quarter, or by 0.04 × 10²¹ V/m² where it is small.", "Where the asymmetry is near 1, Vzz's sign and axis say little.", "The remaining notes are on the crystal's structure and ground state.", "The crystal lies 17 meV per atom above another structure of this formula, one built by analogy with a form of Ce₂Pd₂Sn, in space group P4/mbm."]}, "run_times": {"this_property": ["Our DFT code, r²SCAN single point with electric field gradients (5 atoms, 3,528 k-points): 12 s on 16 vCPUs (AMD EPYC).", "Our DFT code, r²SCAN single point with electric field gradients (5 atoms, 1,650 k-points): 25 s on 4 vCPUs (AMD EPYC).", "Our DFT code, r²SCAN single point (5 atoms, 768 k-points): 18 s on 4 vCPUs (AMD EPYC).", "Together these used 6.1 vCPU-minutes."]}}